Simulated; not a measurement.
{"formula": "MnSe", "space_group": "Fm-3m", "property": "orbital make-up of the electronic states", "method": {"name": "r²SCAN, with Löwdin's projections of the states", "program": "our DFT code", "known_error": "In our tests on 61 crystals, our DFT code and VASP agreed within 0.05 eV on a centre and 1 point on a share nine times in ten, but another choice of orbitals often changes a share by 10 to 60% of itself, and typically moves a centre by 0.1 eV, or by 0.3 for an early metal's d and 0.7 for a metal's p."}, "notes": ["Our DFT code projects the states on free atoms' orbitals, made orthogonal by Löwdin's method, and our own script averages over energy, so counts and shares are approximate.", "A shell's centre is the mean energy of the middle 80% of its filled states, over all its element's atoms, and its marks are the means around their 10% and 90% points. Its count includes its share of the bonds, so a formally empty shell has one too.", "Energies are from the valence-band top, and states are counted down to −12 eV, or −17 for Se 4p. A shell may have gaps between its marks, so its centre is a mean and needn't be a level. Weight in a distant band can pull a mark far out, and the centre too.", "The shares of the highest filled and the lowest empty state are means over any states that are degenerate with them. Those within 0.3 eV can differ, since a flatter band nearby can outweigh that state.", "The rest of the states lies in shells that aren't named, such as most elements' outer s, or in no orbital, as between the atoms. Most metals' empty p shells aren't projected on, so their neighbours' counts and shares take in part of that weight.", "These states are calculated without spin–orbit coupling, which would split Se 4p.", "The remaining notes are on the crystal's structure and ground state.", "A real form can lie above another if it is made at high pressure or temperature. DFT can also misrank two forms, as r²SCAN puts rutile above anatase, and hcp Co above bcc.", "The competing phase MnSe in space group F-43m has its ions in tetrahedra, and isn't the usual form, which is rock salt.", "r²SCAN can choose the wrong magnetic order, or give one to a crystal that really has none."], "caution": "The crystal's structure or ground state is in some doubt; see the notes after the results.", "structure": {"cell": {"a": 5.423}, "sites": [["Mn", "4a", 0, 0, 0], ["Se", "4b", 0.5, 0.5, 0.5]], "relaxed_in": "r²SCAN", "starting_structure": "a measured one from the Crystallography Open Database"}, "values": {"filled_shells": {"Mn 3d": {"electrons_per_atom": 5.3, "centre_eV": -3.13, "lower_mark_eV": -4.4, "upper_mark_eV": -1.2}, "Se 4p": {"electrons_per_atom": 5.1, "centre_eV": -3.24, "lower_mark_eV": -5.3, "upper_mark_eV": -0.9}}, "shares_within_0.3_eV_of_the_valence_band_top_percent": {"Se 4p": 73, "Mn 3d": 25, "the rest": 2}, "shares_within_0.3_eV_of_the_conduction_band_bottom_percent": {"Mn 3d": 82, "Se 4p": 2, "the rest": 16}, "shares_of_the_highest_filled_state_percent": {"Se 4p": 77, "Mn 3d": 22, "the rest": 2}, "shares_of_the_lowest_empty_state_percent": {"Mn 3d": 75, "Se 4p": 1, "the rest": 24}}, "ground_state": {"method": "r²SCAN", "program": "our DFT code", "energy_above_hull_meV_per_atom": 40, "magnetic_order": "antiferromagnetic"}, "notes_on_the_results": {"notes": ["The remaining notes are on the crystal's structure and ground state.", "The crystal lies 40 meV per atom above another structure of this formula, a measured one (COD 1010117) in space group F-43m.", "Without a U, the gap in r²SCAN of a compound with moments on an open d shell can be several times too narrow."]}, "run_times": {"this_property": ["Our DFT code, r²SCAN single point with density of states (4 atoms, 8×8×8 k-mesh, 17×17×17 k-mesh for the density of states, spin-polarised): 10 s on 16 vCPUs (AMD EPYC)."]}}